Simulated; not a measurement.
{"formula": "MnGa4Al", "space_group": "I4/mcm", "property": "phonon-limited electrical resistivity", "method": {"name": "An attempt at harmonic phonons and their coupling to each spin's electrons by linear response in PBEsol, without spin–orbit coupling, and then at the Boltzmann equation with the spins held as they came out, whose result our own script scales to the converged plasma energies", "program": "dft"}, "notes": ["Magnons and disorder of the spins are left out. They add to the resistivity and mix the two spins' currents, the more so the nearer the ordering temperature is, which isn't calculated here.", "These numbers are for spins that are held in order, which can itself make directions differ. If the real crystal orders only below 300 K, or not at all, then at 300 K its current isn't polarised, and any disordered moments may scatter more than the phonons do.", "It's in PBEsol since we don't run r²SCAN's linear response on magnets.", "The remaining notes are on the crystal's structure and ground state.", "r²SCAN can give a metal moments that are too large, or that the real one lacks, and can choose the wrong order."], "caution": "Some of these results are doubtful; see the notes after them.", "values": {"resistivity_300K_microohm_cm": null}, "structure": {"cell": {"a": 6.353, "c": 9.857}, "sites": [["Mn", "4a", 0, 0, 0.25], ["Ga", "16l", 0.1581, 0.6581, 0.1418], ["Al", "4c", 0, 0, 0]], "relaxed_in": "r²SCAN", "starting_structure": "a calculated one from the Alexandria database"}, "ground_state": {"method": "r²SCAN", "program": "dft", "energy_above_hull_meV_per_atom": 83, "magnetic_order": "antiferromagnetic"}, "notes_on_the_results": {"notes": ["No value is given. PBEsol loses or turns 46% of its moments, so the response would be of another state than the ground state's. Either state may be the real one.", "Its phonons are all real on one set of meshes, but weren't settled on earlier ones, and no wider mesh has confirmed them. There were 2 runs, in which the phonons' mesh, the k-points and the Fermi surface's mesh stood for supercells of the following widths. At 12, 37 and 100 Å, a calculated phonon was imaginary, at 0.7i meV. At 12, 50 and 100 Å, every phonon was real. No larger mesh was tried, by our limits on a calculation's memory and time. The run's numbers follow all the same. They may be far off.", "The DFT code relaxed the crystal again in PBEsol, starting from the ground state's magnetic order, where its volume is 4.8% smaller. The moments within its atoms' spheres are 46% below the ground state's. Linear response gave its harmonic phonons and their coupling to each spin's electrons, on a mesh that stands for a supercell 12 Å wide.", "With the spins held as they came out, the Boltzmann equation gives a perfect crystal 181 μΩ cm from phonons at 300 K, as the inverse of its mean conductivity. It is 166 in the plane of a and b, and 221 along c. The mean free path, weighted by the current, is 1.21 nm. That is so short that a real crystal's resistivity would begin to saturate.", "Carriers, in PBEsol: those of each spin have a plasma energy of 1.98 eV and 0.32 states per eV per atom, with λ = 1.20 and λ_tr = 1.27. λ_tr counts each collision by how much it turns the current.", "The two spins conduct alike along every direction, so the current isn't polarised.", "By Drude's formula, the resistivity is scaled from the plasma energies on the Fermi surface's mesh to the converged ones. On half as many points along each axis of that mesh, it differs by up to 8%. For any spin that carries much of the current, the full mesh's density of states is within 3% of the converged one. These numbers are from the run at 12, 50 and 100 Å. At q = (0, 0, 0.5), q = (0.5, 0, 0) and q = (0.5, 0.5, 0.5) in the reciprocal axes of the cell that is given, where a distortion would double the magnetic cell, the phonons are merely interpolated, so an instability there could be missed."], "on_the_method": {"known_error": "It leaves out magnons and disorder of the spins, and in our tests it gave 0.24 to 0.79 times the measured resistivities of seven magnets that are ordered at 300 K, and Fe's current a polarisation of 21%, against 77% measured in a film (arXiv:2412.20531). Those runs had passed the checks that this one failed."}}, "run_times": {"this_property": ["PBEsol single point (24 atoms, 36 k-points, spin-polarised): 37 s on 4 vCPUs (Intel Xeon).", "PBEsol single point (24 atoms, 256 k-points, spin-polarised): 32 s on 16 vCPUs (Intel Xeon).", "PBEsol relaxation (24 atoms, 100 k-points, spin-polarised, 7 steps): 21 s on 16 vCPUs (Intel Xeon).", "PBEsol DFPT electron–phonon coupling with its ground state and Boltzmann resistivity, stopped early after an imaginary phonon (24 atoms, 108 k-points, 4-point q-mesh, spin-polarised): 99 min on 60 vCPUs (Intel Xeon).", "PBEsol DFPT electron–phonon coupling with its ground state and Boltzmann resistivity (24 atoms, 256 k-points, 4-point q-mesh, 2,048-point fine k- and q-mesh, spin-polarised): 4.0 h on 60 vCPUs (Intel Xeon).", "Together these used 342 vCPU-hours."]}}